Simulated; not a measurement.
{"formula": "Sn3GeTe4", "space_group": "R3m", "property": "surface energy and band edges", "of": {"face": "(0 1 -1 2)", "terminations": ["Sn, with half a plane of Te at 0.14 Å and 2 Sn at 2.24 Å beneath it as cut", "half a plane of Te, with Ge at 0.32 Å beneath it as cut"]}, "method": {"name": "r²SCAN+rVV10 on a slab", "program": "dft"}, "notes": ["The cut isn't flat, but goes round some atoms.", "The cut breaks 10.8 Sn–Te (3.07 to 3.26 Å) bonds per nm², for the two new faces together.", "The slab's two sides differ, so its energy and stress are their means, and any pair of numbers is in the order of the terminations.", "The slab is bare and stoichiometric. A learned potential (PET-OMat) chose its cut.", "The values leave out spin–orbit coupling.", "The remaining notes are on the crystal's structure and ground state.", "The ground state's two gaps alone don't show whether spin–orbit coupling has inverted the bands.", "With spin–orbit coupling a gap in r²SCAN+rVV10 is usually too narrow, unless the bands are inverted, so it needn't be nearer the real one than the gap without."], "caution": "Some of these results are doubtful; see the notes after them.", "structure": {"cell": {"a": 8.819, "c": 11.111}, "sites": [["Sn", "9b", 0.1669, 0.8331, 0], ["Ge", "3a", 0, 0, 0.6442], ["Te", "3a", 0, 0, 0.1822], ["Te", "9b", 0.1613, 0.8387, 0.518]], "relaxed_in": "r²SCAN+rVV10", "starting_structure": "an ordered model of a disordered alloy, made by putting other elements into a structure from the Materials Project or the Crystallography Open Database and relaxing it with the learned potential PET-OMat", "slab": {"atoms": 40, "thickness_A": 22.5, "surface_cell": {"a": 6.3, "b": 8.82, "gamma": 90.0}}}, "values": {"mean_surface_energy_J_per_m2": null, "ionisation_energy_eV": null, "electron_affinity_eV": null}, "ground_state": {"method": "r²SCAN+rVV10", "program": "dft", "energy_above_hull_meV_per_atom": 19, "magnetic_order": "none"}, "notes_on_the_results": {"notes": ["As cut, the slab seems to have an electric field inside, from a polar cut or from charge that passes between its sides, and it wasn't relaxed. Another termination of this face needn't have one. Such a field tilts a slab's levels, and makes its energy depend on its thickness. So its figures are unreliable, and none is given as a value.", "The remaining notes are on the crystal's structure and ground state.", "In r²SCAN+rVV10, a gap as narrow as this crystal's is often half the real one, or less."], "on_the_method": {"known_error": "None applies, since it gives no value."}}, "run_times": {"this_property": ["The learned potential PET-OMat, first guess at the structure, which DFT may not use (8 atoms): 11 s on 4 vCPUs (Intel Xeon).", "The learned potential PET-OMat, screening and relaxations of candidate slabs, 5 runs (at most 128 atoms): from 35 s (1 face) to 2.5 min (12 faces) on 16 vCPUs, summing to 5.9 min.", "r²SCAN+rVV10 single point, 20 runs: from 24 s (8 atoms, 891 k-points) to 3.1 min (48 atoms, 36 k-points, cell with vacuum) on 16 vCPUs (AMD EPYC), summing to 23 min.", "r²SCAN+rVV10 single point, 7 runs: from 19 s (8 atoms, 130 k-points) to 41 s (24 atoms, 6 k-points, cell with vacuum) on 4 vCPUs, summing to 3.6 min.", "r²SCAN+rVV10 relaxation in a fixed cell, 4 runs (12 k-points, cell with vacuum): from 47 s (24 atoms, 5 steps) to 97 s (40 atoms, 8 steps) on 16 vCPUs (AMD EPYC), summing to 4.5 min.", "r²SCAN+rVV10 single point with band energies, 2 runs (40 atoms, 20 k-points, bands at 20 k-points, cell with vacuum): 1.9 to 2.0 min each on 16 vCPUs (AMD EPYC).", "r²SCAN+rVV10 single point with band energies, 2 runs (8 atoms, bands at 1 k-point): 7 s (54 k-points) and 7 s (108 k-points) on 4 vCPUs (AMD EPYC).", "HSE06 single point with band energies, 3 runs (8 atoms, 54 k-points): from 27 s (bands at 3 k-points) to 33 s (bands at 2 k-points) on 16 vCPUs (AMD EPYC), summing to 87 s.", "HSE06 single point, 2 runs (24 atoms, 6 k-points, cell with vacuum): 8.9 to 9.1 min each on 16 vCPUs (AMD EPYC).", "Together these used 15 vCPU-hours.", "These runs were for 10 cuts of its faces together."]}}